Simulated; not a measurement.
{"title": "Br₂ breaking its Br–Br bond, on bare anatase TiO₂(101)", "sort": "an etchant's dissociation", "process": "chemical etching, by neutral molecules or atoms in a vacuum, with no ions, light or solvent", "equation": "the surface + Br₂(g) → Br (on 1 O) + Br (on 1 Ti)", "notation": "A star marks an atom that is bound to the rest of the solid, a dot a dangling bond, and (g) one molecule or atom in the gas.", "surface": "bare anatase TiO₂(101).", "molecules": ["Br₂, bromine"], "series": [{"series": "A molecule breaks one of its bonds on a bare surface (the surface: bare anatase TiO₂(101))", "what_changes": "the etchant", "here": "Br₂"}, {"series": "A molecule breaks one of its bonds on a bare surface (the etchant: Br₂)", "what_changes": "the surface and its site", "here": "bare anatase TiO₂(101)"}], "method": {"slab": "The slab was cut from the bulk crystal, with 4 corrugated layers, of which the lowest is held. Its back is bare and relaxed. For this record DFT relaxed all but the 36 held atoms of the slab's 144 (Ti₄₈O₉₆), in a periodic cell of 11.33 by 10.25 Å at 90° (1.16 nm²) that is 30 Å high. The cell's sides and the held atoms' places were set beforehand, with our DFT code, another plane-wave PAW code.", "dft": "Plane-wave PAW DFT in VASP 6.6.1, with a cutoff of 500 eV, the Γ point alone, Gaussian smearing of 0.01 eV and a dipole correction. Each gas is one molecule in a box, at the same cutoff. The PAW datasets are VASP's Br_GW, O_GW_new and Ti_sv_GW, whose projectors are applied in real space on slabs. Structures were converged on r²SCAN+rVV10's own forces, to 0.03 eV/Å unless a doubt says otherwise, by our optimiser, in which a learned potential only chooses the next point. Each energy is then a single point from a fresh start, with its total moment held at a whole number. Where a closed shell on a slab had orbitals that polarise easily, or a narrow gap, a start with opposed moments was tried too, and a triplet if that won, if the gap was narrow or, in r²SCAN+rVV10, if one atom had filled and empty levels close together. A molecule with a small gap was tried at other total moments. Other methods began from r²SCAN+rVV10's moments, and on a slab kept an open shell's total. The lowest state is given, and that search can miss a lower one. The values in HSE06-D3(BJ), rev-vdW-DF2 and RPBE are such single points on r²SCAN+rVV10's structures, and not those methods' own minima or saddles. RPBE has no dispersion term, so can put a state that dispersion binds, as it does a large adsorbed molecule, far too high. Short launches in RPBE start each run, seed its spins, and print the charges of r²SCAN+rVV10's orbitals, which they then hold still. Their energies and forces, of which VASP can warn, aren't used. HSE06's exact exchange is on VASP's coarser grid (PRECFOCK = Fast), which by an estimate puts about 1% of such cases off by 0.02 to 0.05 eV, or over 10% of a small value.", "search": "Paths were searched with the potential PET-MAD (PET-MAD-S 1.6, learned from r²SCAN without spin), with D3(BJ) added. From 2 choices of reacting atoms it relaxed 112 poses with the bonds half made, tried to climb from 18 of them to saddles, and drove the bonds from 10 other starts, and found 24 paths, repeats included. 5 of the lowest paths were then tried in DFT. The record gives one that runs downhill from the gas if there is one, and otherwise the lowest, preferring those without side reactions. Each saddle has a negative curvature in DFT, and was followed down on both sides. A lower path, or another reaction altogether, may exist. Any barrier between the gas and the path's start wasn't searched for in DFT. Beside those counts, a second search from 40 new starts, with another learned potential, offered DFT one further path. The path that is given came from it. The lowest product was sought from poses of the whole gas, and then by 212 relaxations in another learned potential, with the fragments set down at random sites or as in like cases' products. DFT relaxed 3 of the forms that those searches gave. The times that are listed leave out those searches' runs on the potentials.", "zero_point_terms": "They are harmonic, from the vibrations of 11 atoms at and around the reacting bonds, with all the others held. DFT's are from central differences of 0.03 Å, which soften the turning of an X–H, so that a free H₂'s or HF's reads up to about 200i cm⁻¹. "}, "known_errors": ["This sort of step hasn't been checked against measurements. Where 17 saddles from the same search were set against experiments, mostly for small molecules on silicon and metals, r²SCAN+rVV10's energy from the gas was off by 0.38 eV on average (70% of their mean size), and too low in 16. These checks, and any counts of repeated searches, are from calculations in our DFT code, another code. The quickest 26 of 28 steps that were searched afresh in both codes had the same sort of outcome, though in one a search found only a part of the path. Their r²SCAN+rVV10 barriers and other energies differed by a mean 0.018 eV (under 2%), and by at most 0.05 eV but for two reaction energies (0.13 and 0.28 eV), whose searches probably found different products. The other 2 weren't compared.", "In a random 44 steps with a whole barrier, a harder search from another seed moved that by a mean 0.04 eV (3%), and lowered no highest saddle by over 0.05 eV, but in two it found only a barrier 0.3 or 0.5 eV (5 or 48%) higher. Of eight with a partial or stray path, it lowered one by 1.05 eV (75% of those barriers' mean). Of 11 with no barrier, it gave a saddle in one. ", "Energies are electronic ones, extrapolated to no smearing, with no zero-point, thermal or entropy terms and no spin–orbit coupling. They hold for this slab and coverage, and the slab's size wasn't varied for this case.", "The usual search tries only some starts, at nearby pairs of sites, so for a dissociation it can miss a much easier route, such as an attack from another side or by a farther atom."], "doubts": ["Some of these results are doubtful; see the notes after them."], "reacting_bonds": {"mechanism_searched": "One Br–Br bond parts. The halves were drawn towards open atoms of the surface, but are free to end anywhere, or to part further.", "site_and_mechanism": "with Br drawn to Ti and Br to O", "bonds_to_break": ["Br145–Br146"], "pairs_that_the_search_drew_together": ["Ti133–Br145", "O141–Br146"]}, "outcome": "One saddle was found on the path. The lowest product found is another form of Br (on 1 O) + Br (on 1 Ti).", "values": [{"quantity": "barrier", "definition": "The energy of the saddle less that of the path's start.", "eV": {"r²SCAN+rVV10": 1.1, "HSE06-D3(BJ)": 1.18, "rev-vdW-DF2": 1.11, "RPBE": 1.34}, "agreement": "The slab's 3 methods with dispersion span 0.08 eV, or 7% of r²SCAN+rVV10's value.", "zero_point_term_to_add_eV": {"r²SCAN+rVV10": -0.02}}, {"quantity": "saddle's energy from the gas", "definition": "The energy of the saddle less that of the reactants apart. It's negative where the saddle lies below the gas's level.", "eV": {"r²SCAN+rVV10": 0.59, "HSE06-D3(BJ)": 0.57, "rev-vdW-DF2": 0.66, "RPBE": 1.48}, "agreement": "The slab's 3 methods with dispersion agree on the sign, and span 0.09 eV, or 15% of r²SCAN+rVV10's value. RPBE, without dispersion, has the same sign as r²SCAN+rVV10.", "zero_point_term_to_add_eV": {"r²SCAN+rVV10": -0.01}}, {"quantity": "reverse barrier", "definition": "The energy of the saddle less that of the path's end.", "eV": {"r²SCAN+rVV10": 0.36, "HSE06-D3(BJ)": 0.38, "rev-vdW-DF2": 0.31, "RPBE": 0.35}, "agreement": "The slab's 3 methods with dispersion span 0.07 eV, or 19% of r²SCAN+rVV10's value.", "zero_point_term_to_add_eV": {"r²SCAN+rVV10": -0.01}}, {"quantity": "largest rise", "definition": "Each method's own largest rise from one state to a later one, between the reactants and the products, among the states that it calculated. In r²SCAN+rVV10 it's from the path's start to the saddle.", "eV": {"r²SCAN+rVV10": 1.1, "HSE06-D3(BJ)": 1.18, "rev-vdW-DF2": 1.11, "RPBE": 1.48}, "agreement": "The slab's 3 methods with dispersion span 0.08 eV, or 7% of r²SCAN+rVV10's value.", "zero_point_term_to_add_eV": {"r²SCAN+rVV10": -0.02}}, {"quantity": "adsorption energy", "definition": "The energy of the path's start less that of the reactants apart. It's negative where the gas binds, before it reacts. Only places near the reacting sites were searched.", "eV": {"r²SCAN+rVV10": -0.52, "HSE06-D3(BJ)": -0.61, "rev-vdW-DF2": -0.45, "RPBE": 0.14}, "agreement": "The slab's 3 methods with dispersion agree on the sign, and span 0.16 eV, or 31% of r²SCAN+rVV10's value. RPBE, without dispersion, has the opposite sign to r²SCAN+rVV10.", "zero_point_term_to_add_eV": {"r²SCAN+rVV10": 0.01}}, {"quantity": "reaction energy", "definition": "The energy of the path's end less that of the reactants apart. It's negative where the step releases energy. The product is the minimum in which this path ends, and may not be the lowest.", "eV": {"r²SCAN+rVV10": 0.22, "HSE06-D3(BJ)": 0.19, "rev-vdW-DF2": 0.35, "RPBE": 1.13}, "agreement": "The slab's 3 methods with dispersion agree on the sign, and span 0.16 eV, or 73% of r²SCAN+rVV10's value. RPBE, without dispersion, has the same sign as r²SCAN+rVV10.", "zero_point_term_to_add_eV": {"r²SCAN+rVV10": 0.0}}, {"quantity": "reaction energy to the lowest product found", "definition": "The energy of the same bond's splitting, to the lowest product of a separate search over sites and conformers, which a learned potential proposed and DFT relaxed. No path to that product was calculated. This case's series take this value. In it Br145 is bonded to Ti133; Br146 is bonded to O139.", "eV": {"r²SCAN+rVV10": 0.07, "HSE06-D3(BJ)": 0.0, "rev-vdW-DF2": 0.2, "RPBE": 1.06}, "agreement": "The slab's 3 methods with dispersion span 0.20 eV. RPBE, without dispersion, has the same sign as r²SCAN+rVV10."}], "rate_constants": {"about": "log₁₀ of rates in s⁻¹ over one saddle at one site, by harmonic transition-state theory. Each takes its method's energies, and r²SCAN+rVV10's quantum vibrations of the atoms that the zero-point terms cover, with those under 50 cm⁻¹ raised to that. The spread is that of the methods with dispersion. It isn't the whole error, since tunnelling, other paths, anharmonic motion and the other atoms' entropy are left out. None is given where a barrier is too low for the theory, or from a molecule that the method binds by under 3kT. They haven't been checked against measurements, and aren't rates of growth or etching.", "tables": [{"of": "From the gas over the saddle. It's for a free site and an ideal gas at 1 Torr, and holds while adsorbed molecules mostly desorb again. None is given where they would mostly fill the site.", "rates": [{"celsius": 25, "log10_per_second": {"r²SCAN+rVV10": -8.4, "HSE06-D3(BJ)": -8.1, "rev-vdW-DF2": -9.6, "RPBE": -23.5}, "spread_in_decades": 1.5}, {"celsius": 250, "log10_per_second": {"r²SCAN+rVV10": -3.8, "HSE06-D3(BJ)": -3.7, "rev-vdW-DF2": -4.5, "RPBE": -12.5}, "spread_in_decades": 0.8}, {"celsius": 600, "log10_per_second": {"r²SCAN+rVV10": -1.3, "HSE06-D3(BJ)": -1.2, "rev-vdW-DF2": -1.7, "RPBE": -6.4}, "spread_in_decades": 0.5}]}, {"of": "From the path's start over the saddle. The molecule can desorb instead, so this doesn't rank gases by how readily they react.", "rates": [{"celsius": 25, "log10_per_second": {"r²SCAN+rVV10": -6.1, "HSE06-D3(BJ)": -7.5, "rev-vdW-DF2": -6.2, "RPBE": null}, "spread_in_decades": 1.4}, {"celsius": 250, "log10_per_second": {"r²SCAN+rVV10": 1.8, "HSE06-D3(BJ)": 1.0, "rev-vdW-DF2": 1.8, "RPBE": null}, "spread_in_decades": 0.8}, {"celsius": 600, "log10_per_second": {"r²SCAN+rVV10": 6.0, "HSE06-D3(BJ)": 5.6, "rev-vdW-DF2": 6.0, "RPBE": null}, "spread_in_decades": 0.4}]}, {"of": "Backwards from the path's end over the saddle.", "rates": [{"celsius": 25, "log10_per_second": {"r²SCAN+rVV10": 6.3, "HSE06-D3(BJ)": 6.0, "rev-vdW-DF2": 7.2, "RPBE": 6.5}, "spread_in_decades": 1.2}, {"celsius": 250, "log10_per_second": {"r²SCAN+rVV10": 9.0, "HSE06-D3(BJ)": 8.8, "rev-vdW-DF2": 9.4, "RPBE": 9.1}, "spread_in_decades": 0.6}, {"celsius": 600, "log10_per_second": {"r²SCAN+rVV10": 10.4, "HSE06-D3(BJ)": 10.2, "rev-vdW-DF2": 10.6, "RPBE": 10.4}, "spread_in_decades": 0.4}]}]}, "states": {"about": "All of these are r²SCAN+rVV10's, unless a key names another method. An atom's number is its place in the cell, and a bonded neighbour is any atom within about 1.3 times the sum of the covalent radii, which at a saddle can be a mere contact. Energies count from the surface before the step, with any arriving gas far away. An imaginary wavenumber is from DFT's curvature along a direction that the optimiser's model gave, so its size is roughly a lower limit. A slab's gap and edges are those of the whole thin slab at its k-points, surface states and underside included, so they aren't the material's own. Where a molecule has no bound empty level, its LUMO is a state of its box. The dipole is the whole cell's, and is positive where its positive end is on top. Bader's charges are from VASP's smooth valence density, in basins that critic2 found, and in tests lay up to 0.23 e from those of our DFT code (about 6% of Si's, and 10% of H's). ", "in_order": [{"state": "the surface before the step", "is": "a minimum", "bonded_neighbours_Å": {"Ti133": "O109 1.77, O139 1.82, O128 1.97, O127 1.97, O123 2.03", "O141": "Ti135 1.82, Ti117 1.84"}, "bader_charges_e": {"Ti133": 2.27, "O141": -1.03}, "gap_eV": {"r²SCAN+rVV10": 2.89, "HSE06-D3(BJ)": 4.04}, "band_edges_from_the_vacuum_eV": {"r²SCAN+rVV10": {"highest_filled": -7.85, "lowest_empty": -4.97}, "HSE06-D3(BJ)": {"highest_filled": -8.58, "lowest_empty": -4.54}}, "dipole_e_Å": 0.0}, {"state": "the arriving gas", "is": "a molecule of Br₂", "lengths_Å": {"Br145–Br146": 2.29}, "bonded_neighbours_Å": {"Br145": "Br146 2.29", "Br146": "Br145 2.29"}, "bader_charges_e": {"Br145": 0.0, "Br146": 0.0}, "homo_lumo_gap_eV": {"r²SCAN+rVV10": 2.64, "HSE06-D3(BJ)": 3.7}}, {"state": "the path's start", "is": "a minimum", "energy_eV": -0.52, "lengths_Å": {"Br145–Br146": 2.29, "Ti133–Br145": 4.0, "O141–Br146": 3.41}, "bonded_neighbours_Å": {"Ti133": "O109 1.80, O139 1.83, O127 1.96, O128 1.97, O123 2.04, Br146 3.00", "O141": "Ti135 1.83, Ti117 1.85", "Br145": "Br146 2.29", "Br146": "Br145 2.29, Ti133 3.00"}, "bader_charges_e": {"Ti133": 2.27, "O141": -1.05, "Br145": 0.03, "Br146": 0.02, "sum over the atoms from the gas": 0.04}, "gap_eV": {"r²SCAN+rVV10": 2.59, "HSE06-D3(BJ)": 3.66}, "dipole_e_Å": 0.19, "other_bonds_since_the_reactants": "Ti133–Br146 formed"}, {"state": "the saddle", "is": "a saddle", "energy_eV": 0.59, "lengths_Å": {"Br145–Br146": 3.06, "Ti133–Br145": 2.52, "O141–Br146": 1.84}, "bonded_neighbours_Å": {"Ti133": "O139 1.81, O127 1.97, O128 1.99, O109 2.03, O123 2.14, Br145 2.52", "O141": "Br146 1.84, Ti135 1.93, Ti117 2.10", "Br145": "Ti133 2.52", "Br146": "O141 1.84"}, "bader_charges_e": {"Ti133": 2.28, "O141": -1.0, "Br145": -0.52, "Br146": 0.35, "sum over the atoms from the gas": -0.16}, "gap_eV": {"r²SCAN+rVV10": 1.37, "HSE06-D3(BJ)": 2.2}, "dipole_e_Å": -0.27}, {"state": "the path's end", "is": "a minimum", "energy_eV": 0.22, "lengths_Å": {"Br145–Br146": 3.63, "Ti133–Br145": 2.41, "O141–Br146": 1.81}, "bonded_neighbours_Å": {"Ti133": "O139 1.82, O127 1.96, O128 2.00, O109 2.09, O123 2.11, Br145 2.41", "O141": "Br146 1.81, Ti135 1.98, Ti117 2.11", "Br145": "Ti133 2.41", "Br146": "O141 1.81"}, "bader_charges_e": {"Ti133": 2.26, "O141": -0.99, "Br145": -0.51, "Br146": 0.37, "sum over the atoms from the gas": -0.14}, "gap_eV": {"r²SCAN+rVV10": 1.88, "HSE06-D3(BJ)": 2.76}, "dipole_e_Å": -0.13}]}, "structures": {"about": "Positions in Å of the reacting groups and the atoms that hold them, with the vacuum along +z. The minima and saddles are r²SCAN+rVV10's. The slab is periodic in its plane, so two bonded atoms may be printed a cell apart.", "the path's start": "O109 1.90 1.98 16.46; Ti117 3.77 -1.31 17.36; O123 1.89 -0.92 17.36; O127 -0.01 0.53 18.12; O128 3.79 0.52 18.14; Ti133 1.89 1.02 17.98; Ti135 3.77 -4.09 17.93; O139 1.88 2.64 18.82; O141 3.75 -2.47 18.80; Br145 0.13 0.78 21.56; Br146 1.95 -0.28 20.68", "the saddle": "O109 1.85 2.01 16.53; Ti117 3.73 -1.17 17.23; O123 1.90 -0.91 17.47; O127 -0.04 0.59 18.03; O128 3.78 0.57 18.15; Ti133 1.86 1.06 18.32; Ti135 3.78 -4.18 17.83; O139 1.98 2.79 18.85; O141 3.92 -2.53 18.83; Br145 1.41 0.61 20.76; Br146 3.12 -1.90 20.35", "the path's end": "O109 1.87 2.02 16.52; Ti117 3.76 -1.14 17.21; O123 1.90 -0.88 17.38; O127 -0.03 0.57 18.10; O128 3.81 0.58 18.08; Ti133 1.87 1.00 18.35; Ti135 3.74 -4.17 17.86; O139 1.90 2.74 18.88; O141 3.81 -2.46 18.86; Br145 1.85 0.12 20.59; Br146 4.68 -2.14 20.42"}, "notes_on_the_results": {"doubts": ["Another proposed path, which might be lower, came to nothing in DFT. A self-consistent calculation didn't converge."]}, "run_times": ["search for the step's paths with the learned potential PET-MAD and D3(BJ) (146 atoms): 5,095 s on 16 vCPUs (AMD EPYC).", "starts for a second search with the learned potential PET-MAD and D3(BJ) (146 atoms): 504 s on 8 vCPUs (AMD EPYC).", "searches for saddles and their ends with a learned potential, and not DFT (146 atoms): 61 s on one shared H100.", "single points on a second search's paths with the learned potential PET-MAD and D3(BJ) (146 atoms): 85 s on 4 vCPUs (AMD EPYC).", "r²SCAN+rVV10 relaxation in VASP, with the learned potential PET-MAD choosing the steps, 6 runs (144 to 146 atoms): 643 to 1,758 s each on 32 vCPUs (AMD EPYC).", "r²SCAN+rVV10 single point in VASP, after a rough start in RPBE, 9 runs (144 to 146 atoms): 359 to 1,970 s each on 32 vCPUs (AMD EPYC, Intel Xeon).", "r²SCAN+rVV10 relaxation of a molecule in VASP, with the learned potential PET-MAD choosing the steps (2 atoms): 223 s on 8 vCPUs (AMD EPYC).", "r²SCAN+rVV10 single point of a molecule in VASP, after a rough start in RPBE (2 atoms): 199 s on 8 vCPUs (AMD EPYC).", "r²SCAN+rVV10 search for saddles and their ends in VASP, with the learned potential PET-MAD choosing the steps (146 atoms): 24,182 s on 32 vCPUs (Intel Xeon).", "rev-vdW-DF2 single point in VASP, after a rough start in RPBE, 5 runs (144 to 146 atoms): 518 to 1,659 s each on 16 vCPUs (AMD EPYC, Intel Xeon).", "RPBE single point in VASP, after a rough start in RPBE, 5 runs (144 to 146 atoms): 411 to 956 s each on 16 vCPUs (AMD EPYC, Intel Xeon).", "HSE06-D3(BJ) single point in VASP, after a rough start in RPBE, 5 runs (144 to 146 atoms): 2,000 to 3,867 s each on 32 vCPUs (AMD EPYC, Intel Xeon).", "rev-vdW-DF2 single point of a molecule in VASP, after a rough start in RPBE (2 atoms): 129 s on 8 vCPUs (Intel Xeon).", "RPBE single point of a molecule in VASP, after a rough start in RPBE (2 atoms): 41 s on 8 vCPUs (AMD EPYC).", "HSE06-D3(BJ) single point of a molecule in VASP, after a rough start in RPBE (2 atoms): 54 s on 8 vCPUs (Intel Xeon).", "r²SCAN+rVV10 force constants by finite differences in VASP, 4 runs (144 to 146 atoms): 7,178 to 12,955 s each on 32 vCPUs (AMD EPYC).", "r²SCAN+rVV10 force constants by finite differences in VASP (2 atoms): 281 s on 8 vCPUs (AMD EPYC)."]}